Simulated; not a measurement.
{"formula": "RhSi", "space_group": "P2_1/c", "property": "relaxed structure and formation energy", "method": {"name": "r²SCAN", "program": "dft", "known_error": "On alloys and other crystals with few anions or none in our tests, it missed measured formation enthalpies by 0.05 eV per atom and volumes by 1.5% on average. Its competing phases and elements may have used one too. Put on one zero, their energies agreed within 0.13 meV per atom in nine of ten, but about one magnetic run in fifty ended in another state."}, "notes": ["The hull is built from a list of measured and predicted phases of these elements, in the same method. Most of those were relaxed by a learned potential and then loosely by DFT, which in a few left the potential's cell as it was.", "In our tests the cohesive energies of 22 transition metals missed by 0.4 eV per atom on average, and a compound carries its elements' errors in proportion.", "The states at the Fermi level are averaged over about 0.1 eV.", "The formation energy is relative to fcc Rh and diamond Si.", "A real form can lie above another if it is made at high pressure or temperature. DFT can also misrank two forms, as r²SCAN puts rutile above anatase, and hcp Co above bcc."], "values": {"formation_energy_eV_per_atom": -0.822, "energy_above_hull_meV_per_atom": 24, "cohesive_energy_eV_per_atom": 5.88, "band_gap_eV": 0.0, "states_at_fermi_level_per_eV_per_atom": 0.07, "unenhanced_sommerfeld_coefficient_mJ_per_K2_per_mol_of_atoms": 0.17, "density_g_per_cm3": 8.25, "volume_Å3_per_atom": 13.19, "magnetic_order": "none", "dimensions_of_bonding": 3, "is_polar": false, "nearest_neighbours_Å": {"Rh–Si": 2.4}, "neighbours": {"Rh": "7 Si (6 at 2.40 to 2.57 and 1 at 3.03 Å) and 6 Rh at 2.81 to 2.98 Å", "Si": "7 Rh (6 at 2.40 to 2.57 and 1 at 3.03 Å) and 4 Si (1 at 2.65, 1 at 2.75 and 2 at 2.95 Å)"}, "lowest_mixture_of_other_formulas": [{"formula": "Rh4Si5", "space_group": "P2_1/m", "share_of_atoms": 0.643, "formation_energy_eV_per_atom": -0.764, "structure_is_from": "the Materials Project"}, {"formula": "Rh3Si2", "space_group": "P-3m1", "share_of_atoms": 0.357, "formation_energy_eV_per_atom": -0.858, "structure_is_from": "the Materials Project"}], "energy_above_that_mixture_meV_per_atom": -25}, "measured": ["Measured at an unlisted temperature: a = 4.588 Å, b = 4.568 Å, c = 5.535 Å and β = 115.92° (Schellenberg et al., Journal of the Less-Common Metals 109, 261, 1985; COD 1540903). The relaxed volume is 1.1% larger. In the measured cell, the relaxed fractional coordinates put every atom within 0.26 Å of its measured place.", "Measured on RhSi (B20, P213): density 8.3 g/cm³.", "Measured on RhSi (cubic, P213): density 8.51 g/cm³.", "Measured on RhSi (cubic, P213): density 8.513 g/cm³.", "Measured on RhSi (P213): formation enthalpy -0.63312 eV/atom.", "Measured on RhSi (P213): formation enthalpy -122.17 kJ/mol.", "Measured: volume 13.04 Å³/atom (diffraction)."], "structure": {"cell": {"a": 4.563, "b": 4.567, "c": 5.584, "beta": 114.92}, "sites": [["Rh", "4e", 0.2, 0.1432, 0.3802], ["Si", "4e", 0.2851, 0.646, 0.5555]], "relaxed_in": "r²SCAN", "before_relaxation": {"source": "a measured one from the Crystallography Open Database", "space_group": "P2_1/c", "cell": {"a": 4.588, "b": 4.568, "c": 5.535, "beta": 115.92}, "sites": [["Rh", "4e", 0.1994, 0.1499, 0.3994], ["Si", "4e", 0.303, 0.638, 0.606]]}}, "notes_on_the_results": {"notes": ["DFT reaches this structure both by itself and after a learned potential has taken the relaxation's first steps. No distortion of lower symmetry was looked for, except any that an order of spins or orbitals brings, so the crystal may be unstable against one.", "The crystal lies 24 meV per atom above another structure of this formula, one from the Materials Project in space group Pnma. That structure has a formation energy of −0.846 eV per atom and 13.7 Å³ per atom, and is listed with 8 atoms in its primitive cell. On its own mesh of k-points, that structure's gap is zero in r²SCAN. The Materials Project or the COD lists a sample in that space group.", "The relaxed crystal is itself among the listed phases, one from the Materials Project, and the Materials Project or the COD lists a sample in its space group.", "No lower state came from starting with parallel spins.", "It has no gap, as the valence and conduction bands overlap, by at least 0.41 eV."]}, "run_times": {"relaxation_and_ground_state": ["r²SCAN single point, 5 runs (8 atoms): from 7 s (336 k-points, light settings) to 17 s (336 k-points, spin-polarised, light settings) on 4 vCPUs (AMD EPYC), summing to 57 s.", "r²SCAN single point (8 atoms, 864 k-points): 8 s on 16 vCPUs (AMD EPYC).", "r²SCAN relaxation (8 atoms, 350 k-points, 6 steps): 9 s on 16 vCPUs (AMD EPYC).", "r²SCAN relaxation (8 atoms, 150 k-points, 6 steps): 14 s on 4 vCPUs (AMD EPYC).", "r²SCAN single point with band energies, 2 runs (8 atoms, 420 k-points): 9 s (bands at 574 k-points) and 32 s (bands at 1,982 k-points) on 16 vCPUs (AMD EPYC).", "r²SCAN single point with band energies, 2 runs (8 atoms, 420 k-points): 8 s (bands at 11 k-points) and 12 s (bands at 28 k-points) on 4 vCPUs (AMD EPYC).", "Together these used 22 vCPU-minutes."]}}